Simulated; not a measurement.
{"formula": "PbCuScSe3", "space_group": "Cmcm", "property": "effective masses", "method": {"name": "r²SCAN without spin–orbit coupling or phonons, as the bare bands' conductivity masses, averaged over each edge's carriers at 300 K", "program": "The DFT code and BoltzTraP2 26.3.1", "known_error": "Without spin–orbit coupling, masses in compounds of Tl, Pb, Bi, Po or At can be far off, and in our tests on two lead chalcogenides were about four times the measured ones or more."}, "notes": ["A carrier's mass is the harmonic mean over directions.", "The distance to the next band is the least at one k-point, among the states within 0.1 eV of the edge.", "Spin–orbit coupling on its heavy atoms can change the masses markedly.", "Coordinates of k are in the reciprocal axes of the conventional cell.", "The remaining notes are on the crystal's structure and ground state.", "r²SCAN puts Cu's and Ag's filled d levels too high, so such a compound's gap is typically 0.6 to 1.1 eV too narrow, and can close.", "With spin–orbit coupling a gap in r²SCAN is usually too narrow, so it needn't be nearer the real one than the gap without."], "values": {"electron_mass_mₑ": 0.65, "electron_masses_by_direction_mₑ": {"along a": 0.5, "along b": 0.63, "along c": 0.97}, "electron_density_of_states_mass_mₑ": 1.6, "effective_density_of_conduction_states_at_300_K_per_cm3": 5.3e+19, "conduction_bottom_at": "near k = (0.38, 1, 0)", "distance_to_the_next_conduction_band_eV": 0.28, "hole_mass_mₑ": 0.67, "hole_masses_by_direction_mₑ": {"along a": 0.31, "along c": 1.1, "along b": 2.8}, "hole_density_of_states_mass_mₑ": 0.94, "effective_density_of_valence_states_at_300_K_per_cm3": 2.3e+19, "valence_top_at": "zone-boundary point k = (0, 1, 0)", "distance_to_the_next_valence_band_eV": 0.1}, "structure": {"cell": {"a": 3.948, "b": 13.455, "c": 10.164}, "sites": [["Pb", "4c", 0, 0.2434, 0.25], ["Cu", "4c", 0, 0.532, 0.25], ["Sc", "4a", 0, 0, 0], ["Se", "4c", 0, 0.9238, 0.25], ["Se", "8f", 0, 0.3647, 0.556]], "relaxed_in": "r²SCAN", "starting_structure": "a calculated one, made by putting other elements into a structure from the Materials Project or the Crystallography Open Database and relaxing it with the learned potential PET-OMat"}, "ground_state": {"method": "r²SCAN", "program": "dft", "energy_above_hull_meV_per_atom": 2, "magnetic_order": "none"}, "run_times": {"this_property": ["r²SCAN single point with band energies, 2 runs (12 atoms, 48 k-points): 19 s (bands at 1 k-point) and 32 s (bands at 48 k-points) on 4 vCPUs (Intel Xeon).", "r²SCAN single point with band energies, 5 runs (12 atoms, 48 k-points): from 12 s (bands at 249 k-points) to 31 s (bands at 250 k-points) on 16 vCPUs, summing to 90 s.", "BoltzTraP2, band interpolation and Boltzmann transport (12 atoms, 6 bands, 764 irreducible k-points): 19 s on 4 vCPUs (AMD EPYC).", "Together these used 29 vCPU-minutes."]}}